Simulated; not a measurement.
{"formula": "Hf2NiGa3", "space_group": "Cm", "property": "electric field gradients and quadrupole couplings", "method": {"name": "r²SCAN", "program": "our DFT code", "known_error": "In our tests on 74 crystals, 83 quadrupole couplings of various elements lay typically 10% from the measured ones, and within 25% four times in five, though small ones can be far off."}, "notes": ["The gradients are for atoms at rest. Vzz is the tensor's principal value of largest size. A coupling is the size of eQVzz/h, for the isotope's tabulated quadrupole moment Q (Stone, IAEA, INDC(NDS)-0833, 2021). A site's number counts its element's sites in the structure's order.", "Spin–orbit coupling is left out, which can move the gradients at and beside Hf. In our tests it moved some heavy elements' by next to nothing, and Bi's in Bi₂Se₃ by over half.", "The gradient at Ni is less sure than the known error says. In our repeats of gradients over 0.3 × 10²¹ V/m² that passed our other checks, our DFT code's and VASP's sizes differed by over a quarter at 17 of 48 sites of Ni and 12 of 44 of Ir, against 4% of all others."], "caution": "Some of these results are doubtful; see the notes after them.", "values": {"sites": {"Hf1": {"Vzz_1e21_V_per_m2": -16.1, "asymmetry": 0.59, "isotope": "177Hf", "quadrupole_coupling_size_MHz": 1316, "highest_NQR_line_MHz": 272}, "Hf2": {"Vzz_1e21_V_per_m2": -18.0, "asymmetry": 0.3, "isotope": "177Hf", "quadrupole_coupling_size_MHz": 1467, "highest_NQR_line_MHz": 311}, "Ni": {"Vzz_1e21_V_per_m2": -1.63, "asymmetry": 0.57, "isotope": "61Ni", "quadrupole_coupling_size_MHz": 6.38, "highest_NQR_line_MHz": 3.35}, "Ga1": {"Vzz_1e21_V_per_m2": -3.63, "asymmetry": 0.2, "Vzz_axis": "at 32° to its shortest bond (to Ni)", "isotope": "69Ga", "quadrupole_coupling_size_MHz": 15.0, "highest_NQR_line_MHz": 7.55}, "Ga2": {"Vzz_1e21_V_per_m2": -3.99, "asymmetry": 0.89, "Vzz_axis": "at 39° to its shortest bond (to Ni)", "isotope": "69Ga", "quadrupole_coupling_size_MHz": 16.5, "highest_NQR_line_MHz": 9.28}, "Ga3": {"Vzz_1e21_V_per_m2": 8.89, "asymmetry": 0.9, "Vzz_axis": "at 77° to its shortest bond (to Ni)", "isotope": "69Ga", "quadrupole_coupling_size_MHz": 36.8, "highest_NQR_line_MHz": 20.7}}}, "structure": {"cell": {"a": 9.684, "b": 4.111, "c": 6.438, "beta": 130.99}, "sites": [["Hf", "2a", 0, 0, 0], ["Hf", "2a", 0.0833, 0, 0.5807], ["Ni", "2a", 0.3704, 0, 0.559], ["Ga", "2a", 0.3769, 0, 0.1773], ["Ga", "2a", 0.6841, 0, 0.9545], ["Ga", "2a", 0.7158, 0, 0.4196]], "relaxed_in": "r²SCAN", "starting_structure": "a calculated one from the Materials Project"}, "ground_state": {"method": "r²SCAN", "program": "our DFT code", "energy_above_hull_meV_per_atom": 27, "magnetic_order": "none"}, "notes_on_the_results": {"notes": ["By Löwdin's projections, Ga1's p orbital along the axis of Vzz holds 0.91 electrons, and the two across it 0.78 each on average; Ga2's p orbital along the axis of Vzz holds 0.89 electrons, and the two across it 0.78 each on average; Ga3's p orbital along the axis of Vzz holds 0.72 electrons, and the two across it 0.92 each on average. These counts move charge from anions to cations, so they compare only between sites with like neighbours, and to about 0.03 electron. In our tests an imbalance of under 0.2 electron followed the gradient poorly.", "At Hf1, Hf2 and Ni, a coarser mesh of k-points may change the gradient by up to a quarter, or by 0.04 × 10²¹ V/m² where it is small.", "Where the asymmetry is near 1, Vzz's sign and axis say little."]}, "run_times": {"this_property": ["Our DFT code, r²SCAN single point with electric field gradients, 2 runs (6 atoms): 43 s (2,160 k-points) and 68 s (4,400 k-points) on 16 vCPUs (AMD EPYC).", "Our DFT code, r²SCAN single point (6 atoms, 1,008 k-points): 95 s on 4 vCPUs (AMD EPYC).", "Together these used 36 vCPU-minutes."]}}